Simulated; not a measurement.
{"formula": "Pt", "space_group": "Fm-3m", "property": "sound speeds, the Debye temperature, and rough estimates of the thermal conductivity", "method": {"name": "Christoffel's equation for sound, starting from the crystal as relaxed in RPBE", "program": "dft", "run_in": "RPBE", "by_quantity": ["Debye temperature, longitudinal speed of sound, transverse speed of sound: RPBE, from the elastic constants"], "in_general": "The elastic constants, from strained cells in the ground state's own method, give the speeds and the Debye temperature. Cahill's model gives the conductivity of a glass, and Slack's formula a rough one for the crystal, with no scattering calculated and the anharmonicity guessed from Poisson's ratio. In our test on 51 measured crystals, with r²SCAN's elastic constants, Slack's was typically off by a factor of 2.6, either way. The ground state's own program gives the stresses. Our own scripts fit the elastic constants to them, and apply the published formulas."}, "structure": {"cell": {"a": 3.993}, "sites": [["Pt", "4a", 0, 0, 0]], "relaxed_in": "RPBE", "starting_structure": "a measured one from the Crystallography Open Database"}, "values": {"longitudinal_sound_speed_of_a_polycrystal_in_km/s": 3.79, "shear_sound_speed_of_a_polycrystal_in_km/s": 1.52, "Debye_mean_of_the_sound_speeds_in_km/s": 1.72, "highest_sound_speed_in_any_direction_in_km/s": 3.84, "lowest_sound_speed_in_any_direction_in_km/s": 1.4, "acoustic_impedance_of_a_polycrystal_in_MRayl": 77.2, "Debye_temperature_from_the_elastic_constants_in_K": 204, "least_lattice_thermal_conductivity_at_300_K_by_Cahill's_model_in_W/(m_K)": 0.57, "lattice_thermal_conductivity_at_300_K_by_Slack's_formula_in_W/(m_K)": null}, "notes_on_the_results": {"notes": ["Sound, from the elastic constants by the DFT code's RPBE: in a polycrystal 3.79 km/s lengthwise and 1.52 in shear, from a bulk modulus of 230 GPa, a shear modulus of 47.1 GPa and a density of 20.36 g/cm³. Its acoustic impedance is 77.2 MRayl.", "The three waves' speeds in km/s are 3.73, 1.60 and 1.60 along a. Over all directions they range from 1.40 to 3.84.", "Debye temperature: 204 K, from a mean speed of 1.72 km/s, which is over the single crystal's directions and weights the slowest waves most.", "Cahill's model gives 0.57 W/(m K) at 300 K for the conductivity that its lattice would have as a glass, which is roughly the least that it could have.", "In RPBE it is a metal, whose electrons carry and scatter heat, so Slack's estimate is left out."]}, "run_times": {"this_calculation": ["RPBE relaxation in a fixed cell for the elastic constants, 2 runs (1 atom, 29×29×29 k-mesh, 1 step): 6 to 8 s each on 4 vCPUs (AMD EPYC)."]}}